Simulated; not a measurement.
{"formula": "Hf2TaFe", "space_group": "P4/mmm", "property": "optical response and colour of a metal", "method": {"name": "r²SCAN", "program": "dft", "known_error": "In our tests on 21 metals, its reflectance near 633 nm missed the measured one by 4 percentage points in the median, but by 19 to 28 in copper, TiN and AuAl₂, and in an earlier test by 38 in VN."}, "notes": ["The spectrum is that of independent particles, without local fields or spin–orbit coupling. The free electrons' damping isn't calculated, but taken as 0.1 eV. The transitions between bands are smeared by 0.1 eV, and their lifetimes, which would smooth peaks and dips, are left out.", "A reflectance is a flat surface's at normal incidence, and the colour is that of its mirror reflection in daylight. They and ε are means over polarisations. The film is free-standing and has that mean ε, and the sunlight is AM1.5G. The sphere is far smaller than the wavelength, and a value for a range is a mean over photon energy.", "These are the figures of the magnetic order that is given, and can change much with that order. The plasma energy and colour can be far off if the moments are false.", "The lowest plasmon is taken as the first energy at which ε₁ rises through zero with an ε₂ under 2, or under 5 if that zero is sharp. The strongest peak of energy loss can lie far higher. Over 8 eV ε₁ often grazes zero, so the plasmon can be many eV wide, and another zero could have counted. Its energy hasn't been tested against measurement.", "The remaining notes are on the crystal's structure and ground state.", "r²SCAN puts the magnetic metals Cr, Fe and Co too low in energy beside many of their compounds, so one that has been made can seem unstable, most of all where that element is among its competing phases.", "r²SCAN can give a metal moments that are too large, or that the real one lacks, and can choose the wrong order."], "values": {"unscreened_plasma_energy_of_free_electrons_eV": 4.81, "least_unscreened_plasma_energy_over_polarisations_eV": 3.62, "polarisation_of_plasmon_and_onset": "across c", "lowest_plasmon_eV": 18.99, "interband_onset_eV": null, "reflectance_percent": {"450 nm": 47, "550 nm": 54, "633 nm": 58, "650 nm": 59}, "permittivity_at_633_nm": {"ε1": -3.6, "ε2": 21}, "interband_ε2": {"0.5 eV": 66, "0.75 eV": 51, "1 eV": 35, "1.25 eV": 34, "1.5 eV": 29, "2 eV": 20, "3 eV": 17, "5 eV": 12}, "plasmonic_quality_−ε1/ε2_at_633_nm": 0.17, "colour_CIELAB": {"L*": 79, "a*": 2, "b*": 6, "C*": 7}, "sunlight_absorbed_by_an_opaque_piece_percent": 40, "daylight_through_a_10_nm_film_percent": 26, "width_of_hyperbolic_range_eV": 0.0, "absorption_of_a_small_sphere_in_water_um2_per_um3": {"400 to 700 nm": 15, "700 to 1350 nm": 4.7}, "mean_interband_ε2_from_800_to_2500_nm": 42}, "structure": {"cell": {"a": 3.159, "c": 7.148}, "sites": [["Hf", "2g", 0, 0, 0.2835], ["Ta", "1c", 0.5, 0.5, 0], ["Fe", "1d", 0.5, 0.5, 0.5]], "relaxed_in": "r²SCAN", "starting_structure": "a calculated one from the Alexandria database"}, "ground_state": {"method": "r²SCAN", "program": "dft", "energy_above_hull_meV_per_atom": 119, "magnetic_order": "ferromagnetic"}, "notes_on_the_results": {"notes": ["The free electrons' plasma energy is 4.81 eV (5.3 across c and 3.6 along c). The plasmon is given for light polarised across c, where the crystal conducts best. That polarisation's ε₁ first rises through zero at 2.60 eV, but with an ε₂ of 13 that is too damped to count as a plasmon. The lowest zero that is sharp, or has little loss, is the plasmon at 18.99 eV.", "Up to 8 eV, the mean ε₂ of the transitions between bands has a local peak of 67 at 0.5 eV. For light polarised across c, the ε₂ of the transitions between bands is already over 1 at 0.3 eV, the lowest energy that is looked at, so no onset is given. A clear window, in which it stays under 1 just above the plasmon, is looked for only where the plasmon lies under 5 eV.", "At 633 nm, by axis, ε is −7.5 + 21i across c and 4.3 + 20i along c. Depending on the polarisation, it reflects 62% across c and 51% along c, a contrast of 11 points.", "The absorption of a small sphere of it in water has no strong, clear peak between 0.5 and 5 eV, but rises to 43 μm² per μm³ by 5 eV. The sphere's plasmon needs ε₁ near −3.5 and a small ε₂.", "From 1.62 eV to 2.59 eV, ε₁ is negative for one polarisation and positive for another, and that is the widest of several such stretches. But to count as hyperbolic it has to be larger in size than ε₂ in both, and no such range is 0.05 eV wide. Within that stretch it comes nearest at 2.27 eV, where ε is −4.3 + 15i across c and 5.6 + 19i along c."]}, "run_times": {"this_property": ["r²SCAN single point with independent-particle optics (4 atoms, 4,096 k-points, 84 bands, k·p interpolation between the k-points, spin-polarised): 87 s on 16 vCPUs (Intel Xeon)."]}}